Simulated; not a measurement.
{"formula": "TaAl", "space_group": "Cmmm", "property": "electric field gradients and quadrupole couplings", "method": {"name": "r²SCAN", "program": "dft", "known_error": "In our tests on 74 crystals, 83 quadrupole couplings of various elements lay typically 10% from the measured ones, and within 25% four times in five, though small ones can be far off."}, "notes": ["The gradients are for atoms at rest. Vzz is the tensor's principal value of largest size. A coupling is the size of eQVzz/h, for the isotope's tabulated quadrupole moment Q (Stone, IAEA, INDC(NDS)-0833, 2021).", "Spin–orbit coupling is left out, which can move the gradients at and beside Ta. In our tests it moved some heavy elements' by next to nothing, and Bi's in Bi₂Se₃ by over half."], "caution": "Some of these results are doubtful; see the notes after them.", "values": {"sites": {"Ta": {"Vzz_1e21_V_per_m2": 18.0, "asymmetry": 0.19, "isotope": "181Ta", "quadrupole_coupling_size_MHz": 1382, "highest_NQR_line_MHz": 295}, "Al": {"Vzz_1e21_V_per_m2": -2.65, "asymmetry": 0.14, "Vzz_axis": "along c", "isotope": "27Al", "quadrupole_coupling_size_MHz": 9.39, "highest_NQR_line_MHz": 2.81}}}, "structure": {"cell": {"a": 3.799, "b": 4.153, "c": 4.195}, "sites": [["Ta", "2a", 0, 0, 0], ["Al", "2c", 0.5, 0, 0.5]], "relaxed_in": "r²SCAN", "starting_structure": "a calculated one from the Alexandria database"}, "ground_state": {"method": "r²SCAN", "program": "dft", "energy_above_hull_meV_per_atom": 51, "magnetic_order": "none"}, "notes_on_the_results": {"notes": ["By Löwdin's projections, Al's p orbital along the axis of Vzz holds 0.91 electrons, and the two across it 0.71 each on average. These counts move charge from anions to cations, so they compare only between sites with like neighbours, and to about 0.03 electron. In our tests an imbalance of under 0.2 electron followed the gradient poorly.", "At Ta, a coarser mesh of k-points may change the gradient by up to a quarter, or by 0.04 × 10²¹ V/m² where it is small."]}, "run_times": {"this_property": ["r²SCAN single point with electric field gradients (2 atoms, 30,400 k-points): 11 s on 16 vCPUs (AMD EPYC).", "r²SCAN single point with electric field gradients (2 atoms, 12,600 k-points): 13 s on 4 vCPUs (AMD EPYC).", "r²SCAN single point (2 atoms, 6,400 k-points): 12 s on 4 vCPUs (AMD EPYC).", "Together these used 4.6 vCPU-minutes."]}}